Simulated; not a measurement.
{"formula": "GaNpO", "space_group": "Pmmn", "property": "relaxed structure and formation energy", "method": {"name": "r²SCAN", "program": "dft", "known_error": "On compounds of Pa to Cm in our tests, with or without rVV10, it missed over 50 measured formation enthalpies by 0.07 to 0.08 eV per atom and 147 volumes by 2.2% on average."}, "notes": ["A learned potential took the relaxation's first steps, and DFT finished it. No distortion of lower symmetry was looked for, except any that an order of spins or orbitals brings, so the crystal may be unstable against one.", "The values with spin–orbit coupling rest on a further run, with no atom moved and the spins started along c. All the others leave it out. With Pa to Cm we haven't tested the coupling's effect on the formation energy against measurement, and it can differ much between functionals and between programs.", "The hull is built from a list of measured and predicted phases of these elements, in the same method. Most of those were relaxed by a learned potential and then loosely by DFT, which in a few left the potential's cell as it was.", "In our tests the cohesive energies of Th to Cm missed by up to 1 eV per atom.", "The states at the Fermi level are averaged over about 0.1 eV.", "Our list of phases has no other structure of this formula, so none was compared.", "A partly filled 5f shell has several states in r²SCAN, and a calculation can end in one that is up to 0.1 eV per atom above the lowest, with another gap and another ranking of the magnetic orders. In our tests, r²SCAN's volumes for metals with moments on uranium, plutonium or americium ran from 6% too small to 15% too large. An order of the 5f electrons can distort a crystal far more here than it really does: in our tests it strained a cubic one by 3.5%.", "The moments on neptunium are the spins alone, without the orbital moment, which opposes the spin and is usually as large or larger. The real moments on neptunium, and their order, may be quite different, and in many such metals they vanish.", "Neptunium has no stable isotope, so this crystal is radioactive.", "DFT can miss strong correlation in the 5f bands of neptunium, so the real states at the Fermi level may be quite different.", "Without a U, r²SCAN can turn an insulating oxide or halide with moments into a metal.", "r²SCAN can give a metal moments that are too large, or that the real one lacks, and can choose the wrong order."], "caution": "Some of these results are doubtful; see the notes after them.", "values": {"formation_energy_eV_per_atom": -1.87, "energy_above_hull_meV_per_atom": 255, "cohesive_energy_eV_per_atom": 5.22, "band_gap_eV": 0.0, "states_at_fermi_level_per_eV_per_atom": 0.39, "unenhanced_sommerfeld_coefficient_mJ_per_K2_per_mol_of_atoms": 0.93, "density_g_per_cm3": 10.1, "volume_Å3_per_atom": 17.69, "magnetic_order": "ferromagnetic", "kind_of_order_is_decided_in_this_method": false, "net_moment_μB_per_formula_unit": 4.33, "formation_energy_with_spin_orbit_eV_per_atom": -1.81, "band_gap_with_spin_orbit_eV": 0.0, "states_at_fermi_level_with_spin_orbit_per_eV_per_atom": 0.54, "dimensions_of_bonding": 3, "is_polar": false, "nearest_neighbours_Å": {"Np–O": 2.35, "Ga–Ga": 2.58}, "neighbours": {"Ga": "4 Ga at 2.58 Å and 2 Np at 3.10 Å", "Np": "5 O (1 at 2.35 and 4 at 2.52 Å), 2 Ga at 3.10 Å and 4 Np (2 at 3.45 and 2 at 3.49 Å)", "O": "5 Np (1 at 2.35 and 4 at 2.52 Å) [ONp₅ square pyramid]"}, "lowest_mixture_of_other_formulas": [{"formula": "Np13O24", "space_group": "P1", "share_of_atoms": 0.514, "formation_energy_eV_per_atom": -3.628, "structure_is_by_analogy": true}, {"formula": "NpGa2", "space_group": "P-3m1", "share_of_atoms": 0.375, "formation_energy_eV_per_atom": -0.552, "structure_is_from": "our own calculations"}, {"formula": "NpGa3", "space_group": "P6_3/mmc", "share_of_atoms": 0.111, "formation_energy_eV_per_atom": -0.487, "structure_is_by_analogy": true}], "energy_above_that_mixture_meV_per_atom": 255}, "structure": {"origin_choice": 2, "cell": {"a": 3.446, "b": 3.492, "c": 8.821}, "sites": [["Ga", "2a", 0.25, 0.25, 0.0449], ["Np", "2b", 0.25, 0.75, 0.3347], ["O", "2b", 0.25, 0.75, 0.6015]], "relaxed_in": "r²SCAN", "before_relaxation": {"source": "a calculated one from the Alexandria database", "left_out_as_compressed": true, "compared_with": "the relaxed cell, which is over 3% larger"}}, "notes_on_the_results": {"notes": ["Opposed spins lay about as low or lower in the rougher runs, and that order may not have been relaxed in the structure by which parallel spins then gained, so the kind of order isn't decided.", "The crystal's relaxation began in space group P4/nmm with 6 atoms in the primitive cell, and didn't keep that symmetry.", "Through its 5 O, Np shares edges with 8 Np, and corners with 4 Np (Np–O–Np 154°). That count leaves out Ga.", "The formation energy is relative to α-Ga, α-Np and O₂ molecules.", "The NpGa₂ in the mixture lies 68 meV per atom below a measured form, which is in space group P6/mmm (COD 1528223)."]}, "run_times": {"relaxation_and_ground_state": ["The learned potential PET-OMat, first guess at the structure, which DFT may not use (6 atoms): 6 s on 4 vCPUs (AMD EPYC).", "r²SCAN single point, 8 runs (spin-polarised): from 25 s (6 atoms, 100 k-points) to 1.7 min (6 atoms, 864 k-points) on 4 vCPUs (Intel Xeon), summing to 8.7 min.", "r²SCAN single point, 10 runs (spin-polarised): from 27 s (12 atoms, 192 k-points, light settings) to 4.7 min (12 atoms, 400 k-points) on 16 vCPUs, summing to 14 min.", "r²SCAN relaxation, 9 runs (spin-polarised): from 74 s (6 atoms, 384 k-points, 8 steps) to 12 min (12 atoms, 400 k-points, 8 steps) on 16 vCPUs (Intel Xeon), summing to 56 min.", "r²SCAN single point with band energies (6 atoms, 784 k-points, bands at 557 k-points, spin-polarised): 65 s on 16 vCPUs (Intel Xeon).", "r²SCAN single point with density of states (6 atoms, 168 k-points, 1,344-point k-mesh for the density of states, spin-polarised): 43 s on 16 vCPUs (Intel Xeon).", "r²SCAN+SOC single point with density of states (6 atoms, 168 k-points, 1,344-point k-mesh for the density of states): 3.2 min on 16 vCPUs (Intel Xeon).", "Together these used 21 vCPU-hours."]}}